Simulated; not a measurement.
{"formula": "Mn2InGaO6", "space_group": "R3", "property": "magnetocrystalline anisotropy and orbital moments", "method": {"name": "r²SCAN with spin–orbit coupling, in the projected form, by second variation, without the spins' canting", "program": "dft", "known_error": "On insulators with first-row d³ or high-spin d⁵ ions in our tests, it missed the measured anisotropy by up to 0.35 meV per magnetic atom. On eight of those in the DFT code, second variation missed by up to 0.13 meV, which was half of that crystal's measured value, and gave the wrong sign for one with a tiny anisotropy. r²SCAN has no unique form for spins that can tilt. On 60 random magnets with small cells, in the DFT code but with older PAW data and coarser k-meshes, the spin–orbit part in its multicollinear form, which we trust less, differed from the projected form's by a median of 21%, and had the other sign for 6."}, "notes": ["The anisotropy is for 0 K, and includes the dipolar energy. We haven't tested the orbital moments against measurements.", "An element's sites are numbered as they come in the structure.", "The remaining notes are on the crystal's structure and ground state.", "In our tests on oxides, the gap in r²SCAN with a U missed measured ones by 0.5 eV on average, and was about as often too wide as too narrow.", "r²SCAN+U can choose the wrong magnetic order, or give one to a crystal that really has none."], "caution": "Some of these results are doubtful; see the notes after them.", "values": {"anisotropy_constant_MJ_per_m3": 0.051, "anisotropy_energy_meV_per_magnetic_atom": 0.017, "easy_axis": "c", "direction_is_clear_of_the_known_error": false, "spin_magnetisation_T": 0.87, "orbital_moments_μB": {"spins along c": {"Mn1": -0.015, "Mn2": -0.002}, "spins along a": {"Mn1": -0.014, "Mn2": -0.002}}}, "structure": {"cell": {"a": 5.135, "c": 14.094}, "sites": [["Mn", "3a", 0, 0, 0], ["Mn", "3a", 0, 0, 0.4833], ["In", "3a", 0, 0, 0.2065], ["Ga", "3a", 0, 0, 0.6916], ["O", "9b", 0.0112, 0.628, 0.264], ["O", "9b", 0.0435, 0.3612, 0.7523]], "relaxed_in": "r²SCAN+U (U = 1.7 eV on Mn)", "starting_structure": "a calculated one from the Alexandria database"}, "ground_state": {"method": "r²SCAN+U", "program": "dft", "energy_above_hull_meV_per_atom": 48, "magnetic_order": "ferromagnetic"}, "notes_on_the_results": {"notes": ["Spin–orbit coupling is added to the collinear state by second variation. In r²SCAN the spin moments within atomic spheres are Mn1 2.82, Mn2 4.00 μB. This calculation leaves out the U, so its moments and gap differ from the ground state's. Without spin–orbit coupling, and on a rough k-mesh, the gap is about 0.8 eV.", "The easy axis comes out as c. Spins at right angles to it, along a, cost 0.0172 meV per magnetic atom more, so K = 0.051 MJ/m³, to within about 0.002 from the k-points and their smearing. K is less than semilocal functionals usually miss by in an insulator, so which direction is easier isn't settled.", "In meV per magnetic atom, the energy along a less that along c is made of +0.0160 from spin–orbit coupling in second variation and +0.0012 from the dipolar fields between the atoms (without a sample's shape). Half the change in each element's spin–orbit energy is Mn +0.0182, In −0.0016, Ga −0.0004, O −0.0002. That splits what two elements cause together equally between them, and would add up to the first part if second order were exact.", "Orbital moments are means over a site's atoms, projected on orthogonalised (Löwdin) atomic orbitals, in second variation, and positive where parallel to the atom's spin.", "The anisotropy field 2|K|/M would be 0.148 T and the hardness 0.29, but no field, magnetic hardness or energy product is given as a value, since K's sign isn't settled.", "The dipolar part is summed over the spin density of the run without spin–orbit coupling. It leaves out each atom's field on itself, taking an atom to be all the points that lie nearest to it. With touching spheres as the atoms, it would be +0.0031 meV per magnetic atom, in place of +0.0012.", "In its projected form, r²SCAN sees the spin density only along the direction that is being tested, so a tilt of the spins away from that direction has no exchange field. Symmetry lets the spins cant when they lie along some of these directions. The projected form leaves out the energy of that canting, which can exceed the whole anisotropy, and reverse its sign. Second variation in the multicollinear form, which includes canting but can also give an ion a false anisotropy, above all one of spin ½, would make the whole energy along a less that along c −0.085 meV per magnetic atom, in place of +0.017, and a the easiest direction.", "The finest k-mesh has 1,568 points, with a smearing of 0.05 eV. The directions are compared by their free energies at that smearing. The PAW data and the cutoff, of 594 eV, are the defaults of the DFT code."]}, "run_times": {"this_property": ["r²SCAN single point (10 atoms, 196 k-points, spin-polarised): 15 s on 4 vCPUs (Intel Xeon).", "NumPy and SciPy, dipolar sum over the spin density: 4 s on 4 vCPUs (Intel Xeon).", "r²SCAN single point with force-theorem magnetic anisotropy, continued from the converged state, 2 runs (10 atoms, 196 k-points, 1,568-point k-mesh for the non-self-consistent bands, spin-polarised): 2.4 to 2.9 min each on 4 vCPUs (Intel Xeon).", "Together these used 22 vCPU-minutes."]}}